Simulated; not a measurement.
{"formula": "BaCaAs2", "space_group": "P-6m2", "property": "Seebeck coefficient against doping and temperature", "of": {"carriers": "electrons"}, "method": {"name": "Boltzmann equation at a constant relaxation time, on r²SCAN's bands with spin–orbit coupling and without rVV10", "program": "The DFT code and BoltzTraP2 26.3.1", "known_error": "In our tests on six undoped semimetals at 300 K, it had the wrong sign in four, and missed the measured coefficients by 9 to 177 μV/K. In later tests with the DFT code on ScAs and WSi₂, whose bands overlap by over 1 eV, it had the right signs, and missed their small coefficients by up to 7 μV/K. In our tests on 18 doped crystals with gaps under 1 eV in r²SCAN, it missed 76 measured coefficients by 24 μV/K in the median, and nine in ten by under 100."}, "notes": ["BoltzTraP2 interpolated the bands from 139 k-points that symmetry leaves distinct, and misses further points near the edges by about 1 meV.", "The undoped values hang on the gap, and the coefficient above all on the assumption that electrons and holes have the same relaxation time.", "Each mass is that of one parabolic band with as many electrons and the same conductivity or Seebeck coefficient. Those are of the electrons alone, and count the undoped crystal's own among them.", "The values without an axis are for grains of all orientations side by side.", "While one sign of carrier conducts, the coefficient depends on how the relaxation time changes with energy, and not on its length. The second set of values has scattering in proportion to the density of states, which in doped crystals missed measurements by more, nearly always falling short, and sometimes had the wrong sign.", "Doping only moves the Fermi level in the static crystal's bands, which is crude at 10²¹ per cm³. Phonon drag and polarons are left out, and whether the crystal can be so doped or so heated isn't calculated."], "caution": "Some of these results are doubtful; see the notes after them.", "structure": {"cell": {"a": 4.751, "c": 6.362}, "sites": [["Ba", "1a", 0, 0, 0], ["Ca", "1d", "1/3", "2/3", 0.5], ["As", "2i", "2/3", "1/3", 0.3019]], "relaxed_in": "r²SCAN+rVV10", "starting_structure": "a calculated one from the Open Quantum Materials Database"}, "values": {"net_doping_per_cm3": [1e+18, 1e+19, 1e+20, 1e+21], "seebeck_coefficient_microvolt_per_K": {"300 K": [-296, -186, -61, null], "600 K": [-149, -204, -115, null], "900 K": [-131, -154, -156, null]}, "seebeck_coefficient_with_scattering_by_density_of_states_microvolt_per_K": {"300 K": [-275, -137, -30, null], "600 K": [-184, -176, -64, null], "900 K": [-155, -153, -92, null]}, "seebeck_coefficient_by_axis_microvolt_per_K": {"a": {"300 K": [-194, -179, -55, null], "600 K": [35, -103, -103, null], "900 K": [53, 8, -123, null]}, "c": {"300 K": [-326, -188, -62, null], "600 K": [-222, -232, -118, null], "900 K": [-200, -207, -163, null]}}, "conductivity_over_relaxation_time_1e18_per_ohm_m_s": {"300 K": [0.15, 1.1, 10, null], "600 K": [0.97, 1.5, 9.6, null], "900 K": [2.8, 3.2, 9.4, null]}, "conductivity_over_relaxation_time_by_axis_1e18_per_ohm_m_s": {"a": {"300 K": [0.052, 0.34, 2.7, null], "600 K": [0.41, 0.49, 2.5, null], "900 K": [1.2, 1.2, 2.4, null]}, "c": {"300 K": [0.35, 2.7, 25, null], "600 K": [2.1, 3.5, 24, null], "900 K": [6.2, 7.2, 23, null]}}, "undoped_seebeck_coefficient_microvolt_per_K": {"300 K": -183, "600 K": -137, "900 K": -128}, "undoped_seebeck_coefficient_with_scattering_by_density_of_states_microvolt_per_K": {"300 K": -260, "600 K": -182, "900 K": -155}, "undoped_seebeck_coefficient_by_axis_microvolt_per_K": {"a": {"300 K": 50, "600 K": 55, "900 K": 58}, "c": {"300 K": -287, "600 K": -217, "900 K": -198}}, "undoped_conductivity_over_relaxation_time_1e18_per_ohm_m_s": {"300 K": 0.084, "600 K": 0.93, "900 K": 2.8}, "undoped_conductivity_over_relaxation_time_by_axis_1e18_per_ohm_m_s": {"a": {"300 K": 0.039, "600 K": 0.41, "900 K": 1.2}, "c": {"300 K": 0.18, "600 K": 2.0, "900 K": 6.1}}, "undoped_carriers_of_each_sign_per_cm3": {"300 K": 5.4e+17, "600 K": 6.7e+18, "900 K": 2.3e+19}, "fermi_level_above_the_conduction_band_bottom_eV": {"300 K": [-0.04, 0.03, 0.18, null], "600 K": [-0.04, -0.01, 0.16, null], "900 K": [-0.02, -0.01, 0.13, null]}, "conductivity_mass_in_electron_masses": {"300 K": [0.25, 0.25, 0.28, null], "600 K": [0.27, 0.27, 0.29, null], "900 K": [0.29, 0.29, 0.31, null]}, "seebeck_mass_in_electron_masses": {"300 K": [0.39, 0.4, 0.45, null], "600 K": [0.42, 0.43, 0.46, null], "900 K": [0.47, 0.47, 0.5, null]}, "highest_power_factor_over_relaxation_time_1e10_W_per_m_K2_s": {"300 K": 4.3, "600 K": 17, "900 K": 38}, "doping_at_that_power_factor_per_cm3": {"300 K": 3e+19, "600 K": 8e+20, "900 K": 9e+20}, "seebeck_coefficient_at_that_power_factor_microvolt_per_K": {"300 K": -125, "600 K": -56, "900 K": -83}, "with_a_coefficient_of_at_least_100_microvolt_per_K": {"highest_power_factor_over_relaxation_time_1e10_W_per_m_K2_s": {"600 K": 13, "900 K": 29}, "doping_at_that_power_factor_per_cm3": {"600 K": 1e+20, "900 K": 4e+20}, "seebeck_coefficient_at_that_power_factor_microvolt_per_K": {"600 K": -112, "900 K": -101}}, "gap_of_these_bands_eV": 0.15}, "ground_state": {"method": "r²SCAN+rVV10", "program": "dft", "energy_above_hull_meV_per_atom": 2, "magnetic_order": "none"}, "notes_on_the_results": {"notes": ["The undoped crystal's own electrons and holes change the coefficient by 10 μV/K or more up to 10¹⁸ per cm³ at 300 K, up to 10¹⁹ at 600 K and up to 10¹⁹ at 900 K, and the second set's often at heavier doping and lower temperature too. Those values hang on the gap, and on giving electrons and holes the same relaxation time. r²SCAN usually makes a gap too narrow. HSE06 gives these bands a gap of 0.44 eV.", "The bands have a gap of 0.15 eV, against a gap of 0.22 eV without spin–orbit coupling. A narrow gap or an overlap can change much with the method, and these results with it.", "Within 0.3 eV of their bottom, the conduction bands have minima at A (one valley). Valleys with a barrier of under 15 meV between them count as one.", "A null Seebeck coefficient at one doping is where the Fermi level would lie over 0.5 eV beyond the gap, which wasn't calculated.", "The highest power factor is sought among the dopings of 10¹⁷ to 10²¹ per cm³ that give the coefficient the carriers' own sign, and leave the Fermi level within 0.5 eV of the gap. At 600 and 900 K it is still rising at one of those limits. At 600 and 900 K its coefficient is under 100 μV/K in size, so the carriers' own conduction of heat would leave a poor thermoelectric.", "The remaining notes are on the crystal's structure and ground state.", "In r²SCAN+rVV10, a gap as narrow as this crystal's is often half the real one, or less."]}, "run_times": {"this_property": ["r²SCAN single point, 2 runs (4 atoms): 5 s (100 k-points) and 7 s (384 k-points) on 4 vCPUs (AMD EPYC).", "r²SCAN single point with band energies, 2 runs (4 atoms, 245 k-points): 9 s (bands at 12 k-points) and 21 s (bands at 104 k-points) on 4 vCPUs (AMD EPYC).", "r²SCAN+SOC single point with band energies, 3 runs (4 atoms, 180 k-points): from 13 s (bands at 20 k-points) to 19 s (bands at 37 k-points) on 4 vCPUs (AMD EPYC), summing to 49 s.", "r²SCAN+SOC single point with band energies (4 atoms, 180 k-points, bands at 82 k-points): 12 s on 16 vCPUs (AMD EPYC).", "BoltzTraP2, band interpolation and Boltzmann transport (4 atoms, 6 bands, 139 irreducible k-points): 14 s on 4 vCPUs (AMD EPYC).", "BoltzTraP2, band interpolation and search for valleys (4 atoms, 6 bands, 139 irreducible k-points): 12 s on 4 vCPUs (AMD EPYC).", "Together these used 11 vCPU-minutes."]}}